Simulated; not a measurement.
{"formula": "Ba(AsF3)(AsF6)2", "space_group": "P2_12_12_1", "property": "refractive index and optical absorption", "method": {"name": "r²SCAN by independent particles, moved to HSE06's gap, without excitons, local fields, phonons or spin–orbit coupling", "program": "dft", "known_error": "In our tests on 54 crystals with direct gaps over 1.2 eV, it missed the refractive index measured below the gap by 3% on average, while Abbe numbers were about a quarter too high, and absorption near the edge was often only half the measured."}, "notes": ["The onsets rest on HSE06's gap, which is too narrow in such halides, and leave out excitons, which lower a real edge and so take back part of that error. In our tests on five, that gap lay from 1.5 eV under the measured edge of absorption to 0.3 above it.", "The remaining notes are on the crystal's structure and ground state.", "The gap of a halide in r²SCAN is typically 25 to 35% too narrow, by our tests."], "caution": "The crystal's structure or ground state is in some doubt; see the notes after the results.", "values": {"refractive_index_at_long_wavelengths": 1.43, "electronic_permittivity": 2.04, "refractive_index_at_589_nm": 1.44, "refractive_index_at_589_nm_by_polarisation": {"along a": 1.44, "along b": 1.44, "along c": 1.43}, "birefringence_at_long_wavelengths": 0.007, "birefringence_at_589_nm": 0.008, "abbe_number": 75, "onset_of_direct_absorption_at_1_per_μm_eV": 7.22, "onset_above_band_gap_eV": 0.13, "onset_of_direct_absorption_at_10_per_μm_eV": 7.32, "direct_absorption_at_589_nm_per_μm": 0, "efficiency_of_an_ideal_solar_cell_0.5_μm_thick_by_direct_absorption_percent": 0.0}, "structure": {"cell": {"a": 11.075, "b": 10.444, "c": 10.471}, "sites": [["Ba", "4a", 0.1056, 0.2658, 0.3724], ["As", "4a", 0.022, 0.717, 0.7313], ["As", "4a", 0.1598, 0.0007, 0.0832], ["As", "4a", 0.1646, 0.4598, 0.0758], ["F", "4a", 0.0134, 0.5534, 0.7338], ["F", "4a", 0.0344, 0.9382, 0.0014], ["F", "4a", 0.0522, 0.5781, 0.0663], ["F", "4a", 0.0776, 0.2344, 0.6395], ["F", "4a", 0.0604, 0.0809, 0.1871], ["F", "4a", 0.0561, 0.348, 0.1252], ["F", "4a", 0.1604, 0.1288, 0.9809], ["F", "4a", 0.1412, 0.4201, 0.9198], ["F", "4a", 0.148, 0.7229, 0.8343], ["F", "4a", 0.2225, 0.6549, 0.5898], ["F", "4a", 0.2209, 0.9401, 0.6705], ["F", "4a", 0.1493, 0.8655, 0.1802], ["F", "4a", 0.1842, 0.4959, 0.2372], ["F", "4a", 0.2285, 0.425, 0.534], ["F", "4a", 0.2416, 0.0816, 0.4816]], "relaxed_in": "r²SCAN", "starting_structure": "a guess, made by putting other elements into another crystal's structure, and relaxing or resizing it with learned potentials"}, "ground_state": {"method": "r²SCAN", "program": "dft", "energy_above_hull_meV_per_atom": 0, "magnetic_order": "none"}, "notes_on_the_results": {"notes": ["Every transition is moved up by 1.08 eV, which makes the least direct gap 7.09 eV, as in HSE06. That is also its band gap.", "The transition across r²SCAN's least direct gap, at Γ, is weak: its Kane energy 2|p|²/m is 0.02 eV, as a mean over polarisations (0.05 along a, 0.00 along b and 0.00 along c). That is summed over the 2 transitions within about 0.03 eV of the lowest. The first transition at that point whose mean Kane energy is 1 eV or more lies 0.29 eV higher.", "Some polarisation reaches 1 per μm at 7.19 eV, and at 7.30 eV all of them do, a spread of 0.12 eV. By axis, it is first reached at 7.19 eV along a, 7.23 eV along b and 7.30 eV along c.", "Up to 14 eV, the mean ε₂, smoothed by 0.1 eV, has peaks of 0.57 at 7.4 eV, 1.7 at 8.7 eV, 1.0 at 10.1 eV and 4.1 at 12.9 eV.", "The remaining notes are on the crystal's structure and ground state.", "The crystal's relaxation moved far from the starting structure."]}, "run_times": {"this_property": ["HSE06 single point with band energies (76 atoms, 4 k-points, bands at 4 k-points): 54 s on 32 vCPUs (AMD EPYC).", "r²SCAN single point with independent-particle optics (76 atoms, 3×3×3 k-mesh, 604 bands, k·p interpolation between the k-points): 3.1 min on 16 vCPUs (AMD EPYC).", "r²SCAN single point with independent-particle optics (76 atoms, 3×3×3 k-mesh, 1 k-point for the optics, 186 empty bands): 1.9 min on 16 vCPUs (AMD EPYC).", "Together these used 1.8 vCPU-hours."]}}